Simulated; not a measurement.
{"title": "A matched pair for the selective deposition of Mo: Mo(CO)₆, with no inhibitor, on Mo(110) and on SnO₂", "precursor": "Mo(CO)₆ [hexacarbonylmolybdenum]", "co-reactant": "H₂ [hydrogen]", "series": ["Selective deposition: each precursor, with no inhibitor, on two surfaces. The first is bare Mo(110), and the second is hydroxylated rutile SnO₂(110), with 4.7 terminal OH and 4.7 bridging OH per nm²", "Selective deposition: Mo(CO)₆ [hexacarbonylmolybdenum], with no inhibitor, on two surfaces. The first is bare Mo(110), and the second is each member in turn"], "method": "Plane-wave PAW DFT, on periodic slabs. Learned potentials quenched any glass and proposed the poses and paths, and r²SCAN+rVV10 refined the lowest, so it gives the structures, bond lengths and charges. The other functionals' energies are single points on those structures, with hybrids only where the slab has a gap. A lower pose or path may exist, and only a few sorts of first reaction were searched.", "known_errors": "Such calculations failed our test of whether they predict a measured selectivity. A kinetic rule, which we fixed beforehand, turned their energies into a call of growth on one surface, on the other, or with no selectivity. It was right for 22 of 50 published cases (44%), where always saying “no selectivity” is right for 25. Of the 25 selective cases it got 6 and had 3 backwards, and it called 9 of the other 25 selective. Where all the functionals agreed it was right for 19 of 38. On 24 further cases it got 11, as does that same guess. This tests the slabs, the energies and that rule together, and says nothing of any one energy's accuracy. The simpler comparisons of rates that are given here weren't tested themselves, and neither they nor the methods' agreement should be read as a forecast of whether or where a film grows. Each surface is one small, ideal patch, which is taken to stay as it is. A rate is that of the most reactive site that was found, however scarce, so a face with few such sites can seem as reactive as one with many. Steps, grain boundaries, dirt, later reactions, the precursor's decomposition in the gas and the growth of nuclei are left out, so a ratio of first steps' rates isn't a film's selectivity. This method's transition states missed our check against measurements: r²SCAN+rVV10 put 18 of 19, mostly of small molecules on silicon and metals, lower against the gas than experiments do, and was off by 0.38 eV on average (76% of their mean size, or 3.7 decades in a rate at 250 °C), and rev-vdW-DF2 by 0.30 eV (59%). A second check judged r²SCAN+rVV10's mean errors by pass marks that we fixed beforehand. Its measurements are mostly of small molecules, and its desorptions mostly of weakly bound ones, near 200 K. The 55 free-energy barriers to desorption from metals were 22% off, mostly too high, which passes, but is no better than guessing one value for all (rev-vdW-DF2 was 30% off, mostly too low, and misses). Without Au and Ag r²SCAN+rVV10's error is 32%, which would miss. The 31 on bare oxides and graphite were 18% off, which passes (rev-vdW-DF2 was 29% off, and misses). The 20 prefactors of desorption were 1.5 decades off, mostly too high, which only just passes, but is no better than guessing one value for all. The 16 free-energy barriers to a first reaction on metals were 26% off, mostly too low, which misses (rev-vdW-DF2 was 26% off, mostly too low, and misses). The 14 free-energy barriers to a layer's decomposition on metals were 51% off, mostly too high, which misses, and is no better than guessing one value for all (rev-vdW-DF2 was 50% off, and misses). The worst was four times too high, in a perfect layer that left its fragments no free site, and 3 more layers gave no value. The 10 chances that a precursor reacts at a collision were 4.2 decades off, too high in 8, which misses, and is no better than guessing one value for all (rev-vdW-DF2 was 4.0 decades off, too high in 8, and misses). About half of those references are our estimates from the dose that saturates a face, whereas the calculation is for its best site. The 12 chances that H₂ or CH₄ reacts at a collision with a metal were 1.6 decades off, too high in 12, which passes (rev-vdW-DF2 was 1.0 decades off, too high in 10, and passes). The 43 full layers' densities were 27% off, which misses. On metals the outcome was right for 42 of 43 molecules that react on heating, and 18 of 27 that leave whole, which misses. Another 5 of its slowest cases hadn't ended. No rate was checked for a precursor of Mo, Ru or Hf, on a native oxide, or for any precursor on a layer.", "definitions": "Energies are electronic ones, in eV, with no zero-point term. A binding energy, a top and a reaction energy count from the surface and the molecule apart, and are negative where they lie lower. A reaction's top is its highest saddle, or what stands in for one, and its products may lie higher still. Its barrier is that top above the whole molecule's bound state, as it's given. No barrier was searched between that state and the gas or a path's start, so the desorption barrier is taken as the binding's size. A reaction's values are those of the site where its path was followed, and its product may lie lower at another. A table of the fastest reaction's rates takes each method's own fastest at each temperature. A star marks what is bound to the surface, and ·H a molecule or ligand that has taken up a hydrogen.", "rates": {"about": "Rates are by transition-state theory, from each named method's energies on r²SCAN+rVV10's structures, with a value for each temperature. The spread is the range of the methods' logarithms. rev-vdW-DF2 and optB88-vdW are close kin, so their agreement shows little. Gases are ideal, with their translation, rigid rotation, symmetry number and spin. Calculated vibrations are r²SCAN+rVV10's harmonic ones, of the whole molecule and of the surface's light atoms that it engages. A small imaginary one counts as real, and any under 50 cm⁻¹ is raised to that. Every site is taken to cover 0.2 nm², to match the calculated one, to ignore its neighbours and to trap each molecule that strikes it while it's empty. Desorption follows from that by detailed balance. “At once” marks a constant over kT/h, about 10¹³ s⁻¹, where this theory fails and no spread is given. A reaction's rate is how fast an unreacted site is converted for good, if that were its only reaction. A product can fall back until its by-product leaves, or until a further step uses it up, which is assumed to take a second. Only the time that a site spends unreacted is counted, so a rate can exceed that step's. An H atom that splits off an arriving molecule on a metal is assumed not to return. The rate includes the wait for a molecule, so it can't exceed the collisions, and methods that all reach that limit may still differ on the barrier. Tunnelling, other conformers and a weakly bound molecule's free gliding are left out, so the spread isn't the whole error. These are single steps on an ideal face, and not rates of growth.", "celsius": [150, 250, 350], "pressures_Pa": {"precursor": 10, "co-reactant": 100}}, "surfaces": {"Mo(110)": {"is": "bare Mo(110)", "work_function_eV": {"r²SCAN+rVV10": 4.74}}, "SnO₂": {"is": "hydroxylated rutile SnO₂(110), with 4.7 terminal OH and 4.7 bridging OH per nm²", "note": "Binding on this face changes with the number of layers. On the bare slab, split water is bound about 0.1 eV (6%) more weakly than with five or six.", "slab's_band_edges_from_the_vacuum_eV": {"r²SCAN+rVV10": {"highest_filled": -7.49, "lowest_empty": -5.2}, "HSE06-D3(BJ)": {"highest_filled": -8.39, "lowest_empty": -5.0}}}}, "precursor_on_the_clean_surfaces": {"Mo(110)": {"cell": "1.12 nm², 64 atoms before the gas, 3×3 k-points and 540 eV", "doubts": ["Some of these results are doubtful; see the notes after them."], "whole_molecule": {"held_by": "9 bonds between its C and the face's Mo, 4 bonds between its Mo and the face's Mo and 5 bonds between its O and the face's Mo", "shortest_distances_Å": {"its C to the face's Mo": 2.02, "its Mo to the face's Mo": 2.69, "its O to the face's Mo": 2.12}, "its_most_stretched_bond": "Mo–C, by 22%", "bader_charge_of_the_bound_molecule_e": -3.18, "binding_energy_eV": {"r²SCAN+rVV10": -5.35, "rev-vdW-DF2": -4.77, "optB88-vdW": -4.51, "spread": "0.84 eV (16%)"}, "vibrations": "calculated", "desorption": {"log10_prefactor_per_second_at_250_C": 20.0, "log10_rate_constant_per_second": {"r²SCAN+rVV10": [-44.3, -32.0, -23.7], "rev-vdW-DF2": [-37.4, -26.4, -19.0], "optB88-vdW": [-34.3, -23.9, -16.9], "spread": [10.0, 8.1, 6.8]}}}, "fastest_reaction_by_r²SCAN+rVV10_at_250_C": {"equation": "Mo(CO)₆ → Mo(CO)₅* + CO*", "doubts": ["Some of these results are doubtful; see the notes after them."], "sort": "scission of its Mo–CO bond", "lengths_at_its_top_Å": {"Mo–C, parting": 2.7}, "bader_charge_of_the_gas's_atoms_at_its_end_e": -3.06, "barrier_eV": {"r²SCAN+rVV10": 0.04, "rev-vdW-DF2": 0.15, "optB88-vdW": 0.19, "spread": "0.15 eV"}, "top_eV": {"r²SCAN+rVV10": -5.31, "rev-vdW-DF2": -4.62, "optB88-vdW": -4.32, "spread": "0.99 eV (19%)"}, "reaction_energy_eV": {"r²SCAN+rVV10": -5.92, "rev-vdW-DF2": -5.3, "optB88-vdW": -5.03, "spread": "0.89 eV (15%)"}, "vibrations": "calculated", "log10_prefactor_per_second_at_250_C": 12.5, "notes_on_the_results": {"doubts": ["One of its bonds parts where no saddle was located, so its saddle is that of another stage.", "Its reaction energy is that of a lower form of the product, to which no way was calculated."]}}, "log10_rate_of_the_fastest_reaction_per_site_per_second": {"r²SCAN+rVV10": [4.2, 4.1, 4.1], "rev-vdW-DF2": [4.2, 4.1, 4.1], "optB88-vdW": [4.2, 4.1, 4.1], "spread": [0.0, 0.0, 0.0]}, "notes_on_the_results": {"doubts": ["The bound molecule has a bond far longer than in the gas (Mo–C, by 22%), so it's only loosely called whole."]}}, "SnO₂": {"cell": "1.29 nm², 180 atoms before the gas, 1×1 k-points and 540 eV", "whole_molecule": {"held_by": "2 hydrogen bonds between its O and the face's H", "shortest_distances_Å": {"its O to the face's H": 2.28}, "bader_charge_of_the_bound_molecule_e": -0.01, "binding_energy_eV": {"r²SCAN+rVV10": -0.45, "rev-vdW-DF2": -0.32, "optB88-vdW": -0.51, "HSE06-D3(BJ)": -0.52, "ωB97M-V": -0.46, "spread": "0.20 eV (44%)"}, "vibrations": "calculated", "desorption": {"log10_rate_constant_per_second": {"r²SCAN+rVV10": [12.6, "at once", "at once"], "rev-vdW-DF2": ["at once", "at once", "at once"], "optB88-vdW": [11.9, 12.8, "at once"], "HSE06-D3(BJ)": [11.8, 12.7, "at once"], "ωB97M-V": [12.4, "at once", "at once"]}}}, "fastest_reaction_by_r²SCAN+rVV10_at_250_C": {"equation": "Mo(CO)₆ → Mo(CO)₅* + CO", "sort": "loss of its CO to the gas", "lengths_at_its_top_Å": {"Mo–C, parting": 2.74, "Mo–O, forming": 2.65}, "barrier_eV": {"r²SCAN+rVV10": 1.24, "rev-vdW-DF2": 1.23, "optB88-vdW": 1.16, "HSE06-D3(BJ)": 1.3, "spread": "0.14 eV (11%)"}, "top_eV": {"r²SCAN+rVV10": 0.79, "rev-vdW-DF2": 0.91, "optB88-vdW": 0.65, "HSE06-D3(BJ)": 0.79, "spread": "0.26 eV (33%)"}, "reaction_energy_with_the_by_product_in_the_gas_eV": {"r²SCAN+rVV10": 0.46, "rev-vdW-DF2": 0.57, "optB88-vdW": 0.34, "HSE06-D3(BJ)": 0.33, "spread": "0.24 eV (52%)"}, "desorption_barrier_of_the_by_product_eV": "The products lie under 0.1 eV higher apart than where the path ended, which may be a strained state.", "vibrations": "calculated", "log10_prefactor_per_second_at_250_C": 13.1}, "log10_rate_of_the_fastest_reaction_per_site_per_second": {"r²SCAN+rVV10": [-9.9, -8.0, -6.6], "rev-vdW-DF2": [-11.3, -9.1, -7.6], "optB88-vdW": [-8.2, -6.6, -5.5], "HSE06-D3(BJ)": [-9.8, -7.9, -6.6], "spread": [3.1, 2.5, 2.1]}}}, "co_reactant_on_the_clean_surface": {"Mo(110)": {"cell": "1.12 nm², 64 atoms before the gas, 3×3 k-points and 510 eV", "whole_molecule": {"held_by": "2 bonds between its H and the face's Mo", "shortest_distances_Å": {"its H to the face's Mo": 1.88}, "its_most_stretched_bond": "H–H, by 17%", "bader_charge_of_the_bound_molecule_e": -0.17, "binding_energy_eV": {"r²SCAN+rVV10": -0.5, "rev-vdW-DF2": -0.4, "optB88-vdW": -0.35, "spread": "0.15 eV (30%)"}, "vibrations": "calculated", "desorption": {"log10_prefactor_per_second_at_250_C": 14.5, "log10_rate_constant_per_second": {"r²SCAN+rVV10": [9.2, 10.2, 10.9], "rev-vdW-DF2": [10.3, 11.1, 11.7], "optB88-vdW": [10.9, 11.6, 12.1], "spread": [1.7, 1.4, 1.2]}}}, "fastest_reaction_by_r²SCAN+rVV10_at_250_C": {"equation": "H₂ → H* + H*", "sort": "scission of its H–H bond", "lengths_at_its_top_Å": {"H–H, parting": 1.06}, "bader_charge_of_the_gas's_atoms_at_its_end_e": -0.98, "barrier_eV": {"r²SCAN+rVV10": 0.05, "rev-vdW-DF2": 0.07, "optB88-vdW": 0.08, "spread": "0.03 eV"}, "top_eV": {"r²SCAN+rVV10": -0.45, "rev-vdW-DF2": -0.34, "optB88-vdW": -0.27, "spread": "0.18 eV (40%)"}, "reaction_energy_eV": {"r²SCAN+rVV10": -1.62, "rev-vdW-DF2": -1.41, "optB88-vdW": -1.33, "spread": "0.29 eV (18%)"}, "vibrations": "calculated"}, "log10_rate_of_the_fastest_reaction_per_site_per_second": {"r²SCAN+rVV10": [6.3, 6.2, 6.2], "rev-vdW-DF2": [6.3, 6.2, 6.1], "optB88-vdW": [6.2, 6.2, 6.1], "spread": [0.1, 0.0, 0.1]}}}, "comparison": {"about": "These are calculated steps on ideal slabs, and no forecast of whether or where a film grows, even where the methods agree. A rule that we built on such steps called 22 of 50 published cases of selective deposition rightly (44%), where always saying “no selectivity” gets 25. What follows comes from the same states as the rates above. The precursor's uptake is how often an empty site gains it for at least a second. Where the bound molecule stays that long, every collision is assumed to count, less any that a calculated saddle before that state turns back. Otherwise it's the collisions times the chance of its likeliest reaction that leaves its central atom there. It has a range where a product can fall back or carry that atom off, or where the whole molecule, if it ignored its neighbours, would fill most sites but leaves within a second, as the further step that uses that state up takes a second or no time. Where r²SCAN+rVV10 has a by-product leave within that second, its calculated exit is the further step, and gives no range.", "log10_of_the_precursor's_uptake_on_Mo(110)_over_that_on_SnO₂": {"r²SCAN+rVV10": [14.1, 12.1, 10.7], "rev-vdW-DF2": [15.5, 13.3, 11.7], "optB88-vdW": [12.4, 10.7, 9.6], "spread": [3.1, 2.6, 2.1]}, "at_250_C": "By r²SCAN+rVV10, on Mo(110) the precursor binds by 5.4 eV and stays, and is assumed to be taken up at every collision, which is an upper limit, as any barrier on its way in is left out. On Mo(110) its bound state already has a bond far longer than in the gas, and so is partly reacted. On SnO₂ the precursor is taken up by reacting (Mo(CO)₆ → Mo(CO)₅* + CO), at about 10^-8 s⁻¹. Its calculated uptake is at least tenfold faster on Mo(110) by all 3 methods."}, "run_times": {"about": "Measured hours of all the calculations that this pair draws on, most of which other records share. A card is a GPU.", "programs": ["dft", "dft", "PET-MAD-S 1.6.0", "simple-dftd3 1.7"], "r²SCAN+rVV10": {"core_hours": 275.02}, "rev-vdW-DF2": {"core_hours": 27.97}, "optB88-vdW": {"core_hours": 20.25}, "HSE06-D3(BJ)": {"core_hours": 20.0}, "ωB97M-V": {"core_hours": 12.74, "card_hours": 0.01}, "searches, and other runs": {"core_hours": 86.36, "card_hours": 0.07}}}